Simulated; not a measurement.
{"formula": "AgCuAl2S4", "space_group": "I-42m", "property": "self-trapping of a carrier as a small polaron", "of": {"carrier": "hole"}, "method": {"name": "r²SCAN supercell at one k-point, searched from several distortions in PBEsol, with the carrier's self-interaction avoided by taking its energy from an orbital of the distorted, neutral cell and its forces from a run with a twentieth of it", "program": "VASP 6.6.1, with our DFT code for the permittivities", "known_error": "In 34 cases in oxides and halides, of which only three were free holes, it agreed with measurement on whether a carrier traps itself."}, "notes": ["A starting distortion around a single atom was calculated for Cu and S, and for no other element.", "The remaining notes are on the crystal's structure and ground state.", "r²SCAN puts Cu's and Ag's filled d levels too high, so such a compound's gap is typically 0.6 to 1.1 eV too narrow, and can close."], "values": {"trapping_energy_eV": 0.0}, "structure": {"cell": {"a": 5.307, "c": 11.192}, "sites": [["Ag", "2a", 0, 0, 0], ["Cu", "2b", 0, 0, 0.5], ["Al", "4d", 0, 0.5, 0.25], ["S", "8i", 0.2329, 0.2329, 0.3651]], "relaxed_in": "r²SCAN", "starting_structure": "a calculated one from the Alexandria database"}, "ground_state": {"method": "r²SCAN", "program": "our DFT code", "energy_above_hull_meV_per_atom": 39, "magnetic_order": "none"}, "notes_on_the_results": {"notes": ["The supercell has 48 atoms, and its images lie 10.1 Å apart. In that cell, at one mean-value k-point, away from Γ, VASP relaxed four starting distortions with PBEsol, in which none bound the hole, and then the likeliest of them with r²SCAN. In r²SCAN, at that k-point, the undistorted cell's highest filled orbital is 53% on Cu, 35% on S and 12% on Ag, counting only what lies within spheres about the atoms.", "No self-trapped hole was found. From the likeliest starting structure it spread too far to count as localised in both functionals, even when the forces that it exerts on the atoms were artificially increased. So the trapping energy is given as 0. A large polaron, wider than the cell, isn't ruled out."]}, "run_times": {"this_property": ["Our DFT code, r²SCAN single point (8 atoms, 75 k-points): 5 s on 4 vCPUs (Intel Xeon 6975P-C).", "Our DFT code, r²SCAN DFPT Γ-point phonons, permittivity and Born charges with their ground state (8 atoms, 5×5×5 k-mesh, further k-points of its own for the field's response): 32 s on 16 vCPUs (AMD EPYC)."]}}